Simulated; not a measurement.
{"formula": "NbCoNiGa", "space_group": "F-43m", "property": "optical response and colour of a metal", "method": {"name": "r²SCAN", "program": "dft", "known_error": "In our tests on 21 metals, its reflectance near 633 nm missed the measured one by 4 percentage points in the median, but by 19 to 28 in copper, TiN and AuAl₂, and in an earlier test by 38 in VN."}, "notes": ["The spectrum is that of independent particles, without local fields or spin–orbit coupling. The free electrons' damping isn't calculated, but taken as 0.1 eV. The transitions between bands are smeared by 0.1 eV, and their lifetimes, which would smooth peaks and dips, are left out.", "A reflectance is a flat surface's at normal incidence, and the colour is that of its mirror reflection in daylight. They and ε are means over polarisations. The film is free-standing and has that mean ε, and the sunlight is AM1.5G. The sphere is far smaller than the wavelength, and a value for a range is a mean over photon energy. The dip is the lowest clear local minimum from 390 to 750 nm, and its place is only rough.", "These are the figures of the magnetic order that is given, and can change much with that order. The plasma energy and colour can be far off if the moments are false. Its magnetic order, with its orbitals, has less symmetry than the structure, and so adds to any difference between polarisations. Domains, or warmth, would average that part out.", "The lowest plasmon is taken as the first energy at which ε₁ rises through zero with an ε₂ under 2, or under 5 if that zero is sharp. The strongest peak of energy loss can lie far higher. Over 8 eV ε₁ often grazes zero, so the plasmon can be many eV wide, and another zero could have counted. Its energy hasn't been tested against measurement.", "The remaining notes are on the crystal's structure and ground state.", "r²SCAN puts the magnetic metals Cr, Fe and Co too low in energy beside many of their compounds, so one that has been made can seem unstable, most of all where that element is among its competing phases.", "r²SCAN can give a metal moments that are too large, or that the real one lacks, and can choose the wrong order."], "caution": "The crystal's structure or ground state is in some doubt; see the notes after the results.", "structure": {"cell": {"a": 5.949}, "sites": [["Nb", "4a", 0, 0, 0], ["Co", "4c", 0.25, 0.25, 0.25], ["Ni", "4d", 0.75, 0.75, 0.75], ["Ga", "4b", 0.5, 0.5, 0.5]], "relaxed_in": "r²SCAN", "starting_structure": "a calculated one from the Alexandria database"}, "values": {"unscreened_plasma_energy_of_free_electrons_eV": 1.54, "polarisation_of_plasmon_and_onset": "in the direction in which the crystal conducts best", "lowest_plasmon_eV": 16.31, "interband_onset_eV": null, "reflectance_percent": {"450 nm": 51, "550 nm": 47, "633 nm": 46, "650 nm": 47}, "permittivity_at_633_nm": {"ε1": 9.0, "ε2": 18}, "dip_in_reflectance": {"wavelength_nm": 620, "reflectance_percent": 46}, "interband_ε2": {"0.5 eV": 42, "0.75 eV": 61, "1 eV": 51, "1.25 eV": 28, "1.5 eV": 19, "2 eV": 17, "3 eV": 23, "5 eV": 10}, "colour_CIELAB": {"L*": 74, "a*": 1, "b*": -4, "C*": 4}, "sunlight_absorbed_by_an_opaque_piece_percent": 46, "daylight_through_a_10_nm_film_percent": 23, "width_of_hyperbolic_range_eV": null, "absorption_of_a_small_sphere_in_water_um2_per_um3": {"400 to 700 nm": 8.8, "700 to 1350 nm": 5.0}, "mean_interband_ε2_from_800_to_2500_nm": 41}, "ground_state": {"method": "r²SCAN", "program": "dft", "energy_above_hull_meV_per_atom": 63, "magnetic_order": "antiferromagnetic"}, "notes_on_the_results": {"notes": ["The free electrons' plasma energy is 1.54 eV (1.7 at 44° from c, 1.7 at 35° from b and 1.0 at 55° from b). The plasmon is given for light polarised in the direction in which the crystal conducts best. That polarisation's ε₁ first rises through zero at 0.33 eV, but with an ε₂ of 61 that is too damped to count as a plasmon. The lowest zero that is sharp, or has little loss, is the plasmon at 16.31 eV.", "Up to 8 eV, the mean ε₂ of the transitions between bands has local peaks of 71 at 0.8 eV and 26 at 3.3 eV. For light polarised in the direction in which the crystal conducts best, the ε₂ of the transitions between bands is already over 1 at 0.3 eV, the lowest energy that is looked at, so no onset is given. A clear window, in which it stays under 1 just above the plasmon, is looked for only where the plasmon lies under 5 eV.", "At 633 nm, depending on the polarisation, the reflectance runs from 45 to 48%, a contrast of 3 points.", "The absorption of a small sphere of it in water has no strong, clear peak between 0.5 and 5 eV, but rises to 53 μm² per μm³ by 5 eV. The sphere's plasmon needs ε₁ near −3.5 and a small ε₂.", "From 1.21 eV to 1.36 eV, ε₁ is negative for one polarisation and positive for another, and that is the widest of several such stretches. But to count as hyperbolic it has to be larger in size than ε₂ in both, and no such range is 0.05 eV wide. Within that stretch it comes nearest at 1.24 eV, where ε is −0.84 + 29i at 45° from a and 0.93 + 26i at 55° from a.", "The order of its spins splits polarisations that the structure makes alike, so its contrast between polarisations and any hyperbolic range may owe something to that order, and aren't given as values.", "The remaining notes are on the crystal's structure and ground state.", "The crystal's relaxation began in space group I-4m2 with 4 atoms in the primitive cell, and ended within 0.03 Å of the higher symmetry of space group F-43m.", "In its magnetic order, a distortion strains the crystal by up to 0.5% and shifts atoms by up to 0.03 Å, which is averaged out in the structure that is given."]}, "run_times": {"this_property": ["r²SCAN single point with independent-particle optics (8 atoms, 864 k-points, 126 bands, k·p interpolation between the k-points, spin-polarised): 4.3 min on 4 vCPUs (AMD EPYC)."]}}